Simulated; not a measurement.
{"formula": "KEuSiS4", "space_group": "P2_1", "property": "band gap", "method": {"name": "HSE06, without phonons or spin–orbit coupling", "program": "dft", "known_error": "We have no test on trivalent europium, whose empty 4f level may set the gap, and in our tests on three chalcogenides of divalent europium, whose gaps start from 4f levels, HSE06 was 1 to 1.5 eV narrower than the measured gap."}, "notes": ["The least direct gap is taken within one spin.", "HSE06's band edges were sought on its k-mesh, at points where the ground state's bands lie at or near their edges, and where its own levels pointed to a narrower gap. So a place that symmetry doesn't fix is usually taken from those bands, and is only rough.", "HSE06 with spin–orbit coupling isn't set up here for magnets.", "Spin–orbit coupling, which is left out, splits a partly filled f shell, and may change this gap markedly.", "Coordinates of k are in the reciprocal axes of the conventional cell.", "The remaining notes are on the crystal's structure and ground state.", "r²SCAN puts Eu's filled 4f levels too high, which narrows the gap of a compound of divalent Eu or closes it, and its volume can be 5% too small. It also binds trivalent Eu too weakly, by about 0.6 eV for each Eu atom beyond its usual error, in our test against measurement.", "r²SCAN can choose the wrong magnetic order, or give one to a crystal that really has none."], "caution": "The crystal's structure or ground state is in some doubt; see the notes after the results.", "structure": {"cell": {"a": 6.569, "b": 6.721, "c": 8.583, "beta": 107.27}, "sites": [["K", "2a", 0.2308, 0, 0.4341], ["Eu", "2a", 0.2665, 0.0304, 0.9449], ["Si", "2a", 0.2822, 0.482, 0.1807], ["S", "2a", 0.0856, 0.4328, 0.9378], ["S", "2a", 0.0894, 0.4787, 0.3373], ["S", "2a", 0.4833, 0.7539, 0.772], ["S", "2a", 0.4654, 0.7469, 0.2064]], "relaxed_in": "r²SCAN", "starting_structure": "a measured one from the Crystallography Open Database"}, "values": {"band_gap_eV": 1.01, "gap_type": "indirect, but nearly direct", "valence_top_at": "Γ", "conduction_bottom_at": "near k = (0, 0.29, 0.5)", "least_direct_gap_eV": 1.03, "least_direct_gap_at": "zone-boundary point k = (0, 0, 0.5)", "band_gap_with_spin_orbit_eV": null}, "measured": ["Measured: band gap 1.72 eV."], "ground_state": {"method": "r²SCAN", "program": "dft", "energy_above_hull_meV_per_atom": 0, "band_gap_eV": 0.06, "magnetic_order": "ferromagnetic", "kind_of_order_is_decided_in_this_method": false}, "notes_on_the_results": {"notes": ["Both edges belong to the majority spin.", "The remaining notes are on the crystal's structure and ground state.", "Its Eu has a moment of about 6 μB, which marks it as trivalent, or nearly so. The real trivalent ion has no moment in its ground state, since its orbital moment, which is left out here, cancels its spin. r²SCAN also puts its one empty majority-spin 4f level at or just above the Fermi level, which closes any real gap or makes it far too narrow.", "The magnetic order is undecided, since the lowest states are too close to rank with confidence."]}, "run_times": {"this_property": ["HSE06 single point with band energies (14 atoms, 24 k-points, bands at 6 k-points, spin-polarised): 60 s on 16 vCPUs (AMD EPYC)."]}}